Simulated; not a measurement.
{"material": "Pbcn V₂C(111) on Pmmn Ag₃Sn(001)", "family": "joints between two conductors", "design": {"substrate": "Ag3Sn", "film": "V2C", "fit": 1}, "method": "One abrupt interface between two stoichiometric slabs in vacuum, at 0 K, with the film strained to the substrate. Indices are on the axes of each space group's standard setting. Each crystal was relaxed beforehand in r²SCAN+rVV10 in VASP. The learned potential PET-MAD ranked its faces and endings, and with D3 chose the arrangement, and but for magnetic metals and some other magnets set the film's thinning and inner displacements and each slab's far face, which DFT holds as they are. r²SCAN+rVV10 in our DFT code (PAW, 480 eV, dipole correction) relaxed up to 6 Å on each side of the interface, and the same atoms of each slab alone, for up to three pairs of endings. The values are those of the pair with the highest work of separation less the cost of its two cuts, which is the potential's less what the bare slabs gain in DFT.", "check_against_measurements": {"summary": "The works were compared with published values for 30 pairs. The 6 pairs of solid elements, whose values rest on estimated surface energies, were 0.27 J/m² off (root mean square), but the 24 of a metal on a carbide, nitride or boride, mostly measured as liquid drops and then raised by 28% (the median by which the solid metals' calculated surface energies exceed their liquids' measured surface tensions), were 1.3 J/m² too high on average, and their differences hardly beat predicting none (1.15 against 1.26 J/m²). The work functions of 41 faces, nearly all of elements, were 0.31 eV off, and 0.11 eV too low on average. Works between other compounds, and the distance, are unchecked. About a fifth of the library was added after this comparison: most of its magnets, ordered alloys and semimetals, every crystal of over 24 atoms, and those with Pr, Nd or a noble gas.", "properties": {"work of separation": {"bar": "missed, with an error in a change of 1.18 J/m², against a bar of 0.45 and 1.44 for predicting no change", "least_change_taken_as_resolved": "1.45 J/m²"}, "contact potential": {"bar": "missed, with an error in a change of 0.41 eV, against a bar of 0.30 and 0.82 for predicting no change", "least_change_taken_as_resolved": "0.45 eV"}}}, "warnings": ["Nothing tests how far the two crystals would react in time, or whether this interface could be grown. Other faces, endings or oxygen contents can give very different values."], "caution": "Some of these results are doubtful; see the notes after them.", "substrate": {"formula": "Ag3Sn", "space_group": "Pmmn", "lattice_lengths_A": [4.764, 6.022, 5.165], "face": "(001)", "cells_in_the_ending": 1, "outer_planes_before_relaxing": "AgSn, Ag₂ at 0.9 Å, Ag₂ at 2.6 Å", "on_the_relaxed_bare_face": "each element's outermost atom lies at a depth of 0.0 Å for Sn and 0.2 Å for Ag", "bare_work_function_eV": 4.39}, "film": {"formula": "V2C", "space_group": "Pbcn", "lattice_lengths_A": [4.504, 5.737, 4.997], "face": "(111)", "cells_in_the_ending": 1, "outer_planes_before_relaxing": "V₂, V₂ at 0.9 Å, VC₂ at 1.3 Å, VC₂ at 1.9 Å", "on_the_relaxed_bare_face": "each element's outermost atom lies at a depth of 0.0 Å for V and 0.6 Å for C", "note": "The lattice lengths are the unstrained crystal's, and the bare levels the strained film's.", "bare_work_function_eV": 3.8}, "fit": "2 cells of V₂C(111) on 3 of Ag₃Sn(001), with [01-1] along [110], in 86.1 Å² and 168 atoms; the film is strained by +1.0% and −4.6% in the plane and +1.2% along its normal", "values": {"work_of_separation_J_per_m2": 2.76, "shortest_distance_across_A": 2.23, "contact_potential_eV": -0.6}, "standard_errors": {}, "definitions": {"work_of_separation_J_per_m2": "The energy to part the interface into two relaxed slabs, with the film still strained.", "shortest_distance_across_A": "The shortest distance between an atom of the substrate and one of the film.", "contact_potential_eV": "The film's work function less the substrate's, on the bare faces that join."}, "search": ["the learned potential PET-MAD, with D3's dispersion, relaxed 30 placings of 3 pairs of endings, and has a work of separation of 2.89 J/m² for this one", "Ag₃Sn ends, before relaxing and in one cell of its face, in AgSn, Ag₂ at 0.9 Å, Ag₂ at 2.6 Å", "V₂C ends, before relaxing and in one cell of its face, in V₂, V₂ at 0.9 Å, VC₂ at 1.3 Å, VC₂ at 1.9 Å"], "other_endings": ["in the same DFT with V₂C ending in V, V₂ at 0.6 Å, VC₂ at 1.0 Å, VC₂ at 1.6 Å (the cut goes through a plane of V₂, and leaves it partly filled, with V), which ranks 0.20 J/m² behind: contact potential −0.53 eV and work of separation 2.45 J/m², with a bare work function of 3.87 eV for V₂C and C–Sn nearest across (its joined cell's furthest atom, of Sn, moved 0.79 Å)", "in the same DFT with V₂C ending in V₂, VC₂ at 0.5 Å, VC₂ at 1.1 Å, V₂ at 1.5 Å, which ranks 0.76 J/m² behind: contact potential −0.36 eV and work of separation 2.03 J/m², with a bare work function of 4.03 eV for V₂C and C–Ag nearest across (its joined cell's furthest atom, of Ag, moved 1.43 Å; less sure, for a rearranged joined cell)"], "bonding": "shortest distance across 2.23 Å (C–Ag, the film's atom first); contacts within 1.17 times their covalent radii and 0.7 Å of both atoms' shortest: C–Ag 2.3 per nm² at 2.23–2.44 Å, V–Ag 23.2 per nm² at 2.70–3.40 Å, V–Sn 13.9 per nm² at 2.71–3.22 Å", "structure": {"cell_A": [[4.764, 6.022, 0.0], [-9.527, 6.022, 0.0], [0.0, 0.0, 40.32]], "symbols": "Sn Ag Ag Ag Ag Ag Ag Sn Sn Ag Ag Ag Ag Ag Ag Sn Sn Ag Ag Ag Ag Ag Ag Sn Sn Ag Ag Ag Ag Ag Ag Sn Sn Ag Ag Ag Ag Ag Ag Sn Sn Ag Ag Ag Ag Ag Ag Sn Sn Ag Ag Ag Ag Ag Ag Sn Sn Ag Ag Ag Ag Ag Ag Sn Sn Ag Ag Ag Ag Ag Ag Sn V V C C V V C C V V V V V V C C V V C C V V V V V V C C V V C C V V V V V V C C V V C C V V V V V V C C V V C C V V V V V V C C V V C C V V V V V V C C V V C C V V V V V V C C V V C C V V V V", "substrate_atoms": 72, "positions_from_the_learned_potential_A": [[-2.38, 6.02, 7.17], [-2.38, 9.03, 7.4], [-4.76, 7.49, 8.05], [-4.76, 10.57, 8.05], [-2.38, 7.5, 9.8], [-7.14, 4.54, 9.8], [-4.77, 6.02, 10.6], [-4.76, 9.03, 10.66], [-2.38, 6.02, 12.38], [-2.38, 9.03, 12.41], [-4.76, 7.53, 13.25], [-4.76, 10.54, 13.25], [-2.38, 7.53, 14.94], [-2.38, 10.54, 14.94], [-4.76, 6.02, 15.78], [-4.76, 9.03, 15.81], [-2.34, 6.09, 17.58], [-2.4, 9.04, 17.59], [-4.77, 7.57, 18.34], [-4.79, 10.53, 18.58], [-1.65, 6.96, 20.7], [-6.98, 4.51, 20.11], [-4.55, 6.03, 20.7], [-4.19, 8.69, 20.91], [-7.14, 6.02, 7.17], [-7.14, 9.03, 7.4], [0.0, 1.47, 8.05], [0.0, 4.55, 8.05], [-7.14, 7.5, 9.8], [2.38, 4.54, 9.8], [4.76, 6.02, 10.6], [-0.0, 3.01, 10.66], [-7.15, 6.02, 12.38], [-7.15, 9.03, 12.41], [-0.0, 1.5, 13.25], [0.0, 4.52, 13.25], [-7.15, 7.53, 14.94], [2.38, 4.52, 14.94], [0.0, 0.0, 15.78], [0.0, 3.01, 15.81], [-7.2, 5.99, 17.48], [-7.17, 8.98, 17.61], [-0.19, 1.43, 18.63], [0.12, 4.34, 18.59], [-7.26, 7.27, 19.95], [2.75, 3.8, 20.64], [-4.54, 11.78, 21.21], [-1.49, 2.07, 21.08], [2.38, 6.02, 7.17], [-2.38, 3.01, 7.4], [0.0, 7.49, 8.05], [-4.76, 4.55, 8.05], [2.38, 7.5, 9.8], [-2.38, 4.54, 9.8], [-0.0, 6.02, 10.6], [-0.0, 9.03, 10.66], [2.38, 6.02, 12.38], [-2.38, 3.01, 12.41], [0.0, 7.53, 13.25], [-4.76, 4.52, 13.25], [-2.38, 1.51, 14.94], [-2.38, 4.52, 14.94], [0.0, 6.02, 15.78], [0.0, 9.03, 15.81], [2.39, 5.89, 17.54], [-2.34, 2.9, 17.46], [-0.02, 7.58, 18.33], [-4.75, 4.54, 18.24], [1.51, 6.22, 20.21], [-2.38, 4.42, 19.79], [-0.3, 4.59, 21.5], [-4.57, 3.14, 20.76], [-1.92, 8.67, 33.15], [-4.4, 9.79, 32.94], [-0.07, 8.16, 32.99], [-3.78, 7.95, 33.13], [-3.18, 6.18, 32.56], [1.6, 7.34, 32.45], [-8.51, 5.5, 32.33], [-5.04, 5.47, 32.34], [-4.3, 3.71, 31.95], [-6.82, 4.72, 31.76], [-0.85, 7.17, 31.36], [-3.24, 8.28, 31.0], [-4.51, 10.77, 30.52], [2.52, 5.84, 30.29], [-2.78, 10.0, 30.04], [-3.95, 4.03, 30.01], [1.35, 8.17, 29.87], [-1.0, 9.37, 29.51], [-4.02, 7.52, 29.31], [-0.46, 7.51, 29.35], [-6.96, 5.69, 29.09], [-2.27, 6.76, 28.85], [-3.56, 9.23, 28.37], [-5.85, 10.33, 28.09], [2.41, 6.76, 27.61], [-0.05, 7.84, 27.38], [-2.99, 6.01, 27.14], [0.6, 6.02, 27.13], [-6.02, 4.15, 26.98], [-8.36, 5.37, 26.63], [-4.23, 3.53, 26.42], [-3.1, 9.5, 26.48], [-2.42, 7.71, 26.17], [-4.9, 8.71, 25.92], [3.39, 5.21, 25.47], [1.09, 6.34, 25.19], [-0.22, 8.83, 24.71], [-2.76, 9.91, 24.57], [-3.22, 2.04, 24.23], [-2.07, 8.06, 24.23], [-1.48, 6.23, 23.95], [-3.85, 7.35, 23.56], [-6.89, 5.34, 23.32], [3.91, 5.5, 23.44], [-5.04, 9.72, 23.32], [-5.05, 4.74, 23.08], [0.7, 7.28, 22.66], [-1.95, 9.02, 22.53], [0.46, 2.65, 33.15], [-2.02, 3.76, 32.94], [-7.22, 8.16, 32.99], [-1.4, 1.93, 33.13], [3.96, 6.18, 32.56], [-5.55, 7.34, 32.45], [-1.37, 5.5, 32.33], [2.1, 5.47, 32.34], [2.84, 3.71, 31.95], [0.33, 4.72, 31.76], [-8.0, 7.17, 31.36], [-0.86, 2.26, 31.0], [-2.13, 4.75, 30.52], [-4.62, 5.84, 30.29], [-0.39, 3.98, 30.04], [-6.33, 10.05, 30.01], [-5.79, 8.17, 29.87], [1.39, 3.35, 29.51], [-1.63, 1.5, 29.31], [-7.61, 7.51, 29.35], [0.19, 5.69, 29.09], [0.11, 0.74, 28.85], [-1.18, 3.21, 28.37], [-3.46, 4.31, 28.09], [-4.74, 6.76, 27.61], [-7.2, 7.83, 27.37], [4.15, 6.02, 27.13], [-6.54, 6.02, 27.12], [1.14, 4.16, 26.95], [-1.21, 5.37, 26.58], [-6.61, 9.52, 26.4], [-0.68, 3.51, 26.41], [-0.03, 1.69, 26.15], [-2.5, 2.78, 25.93], [-3.75, 5.24, 25.45], [-6.08, 6.24, 25.13], [-7.33, 8.79, 24.66], [-0.3, 3.88, 24.42], [-5.63, 7.97, 24.17], [0.36, 2.02, 24.2], [-8.59, 6.17, 23.97], [-1.45, 1.31, 23.73], [0.3, 5.55, 23.46], [-3.24, 5.51, 23.41], [-2.6, 3.72, 23.26], [2.07, 4.88, 23.05], [-6.47, 7.12, 22.55], [1.03, 2.32, 22.37]], "relaxed_positions_A": [[-2.38, 6.02, 7.17], [-2.38, 9.03, 7.4], [-4.76, 7.49, 8.05], [-4.76, 10.57, 8.05], [-2.38, 7.5, 9.8], [-7.14, 4.54, 9.8], [-4.77, 6.02, 10.6], [-4.76, 9.03, 10.66], [-2.38, 6.02, 12.38], [-2.38, 9.03, 12.41], [-4.76, 7.53, 13.25], [-4.76, 10.54, 13.25], [-2.38, 7.53, 14.94], [-2.38, 10.54, 14.94], [-4.76, 6.02, 15.78], [-4.76, 9.03, 15.81], [-2.35, 6.09, 17.6], [-2.4, 9.03, 17.58], [-4.8, 7.58, 18.34], [-4.81, 10.5, 18.59], [-1.68, 7.02, 20.72], [-7.02, 4.51, 20.1], [-4.58, 6.04, 20.7], [-4.18, 8.69, 20.98], [-7.14, 6.02, 7.17], [-7.14, 9.03, 7.4], [0.0, 1.47, 8.05], [0.0, 4.55, 8.05], [-7.14, 7.5, 9.8], [2.38, 4.54, 9.8], [4.76, 6.02, 10.6], [-0.0, 3.01, 10.66], [-7.15, 6.02, 12.38], [-7.15, 9.03, 12.41], [0.0, 1.5, 13.25], [0.0, 4.52, 13.25], [-7.15, 7.53, 14.94], [2.38, 4.52, 14.94], [0.0, 0.0, 15.78], [0.0, 3.01, 15.81], [-7.21, 5.98, 17.52], [-7.19, 8.99, 17.64], [-0.2, 1.44, 18.63], [0.11, 4.35, 18.59], [-7.3, 7.27, 19.99], [2.78, 3.77, 20.71], [-4.61, 11.8, 21.25], [-1.52, 2.11, 21.14], [2.38, 6.02, 7.17], [-2.38, 3.01, 7.4], [0.0, 7.49, 8.05], [-4.76, 4.55, 8.05], [2.38, 7.5, 9.8], [-2.38, 4.54, 9.8], [-0.0, 6.02, 10.6], [-0.0, 9.03, 10.66], [2.38, 6.02, 12.38], [-2.38, 3.01, 12.41], [0.0, 7.53, 13.25], [-4.76, 4.52, 13.25], [-2.38, 1.51, 14.94], [-2.38, 4.52, 14.94], [0.0, 6.02, 15.78], [0.0, 9.03, 15.81], [2.39, 5.91, 17.54], [-2.34, 2.93, 17.47], [-0.0, 7.58, 18.37], [-4.76, 4.51, 18.26], [1.54, 6.17, 20.23], [-2.37, 4.45, 19.83], [-0.34, 4.66, 21.58], [-4.57, 3.18, 20.83], [-1.9, 8.65, 33.22], [-4.39, 9.76, 33.01], [-0.05, 8.14, 33.06], [-3.77, 7.93, 33.2], [-3.17, 6.16, 32.63], [1.61, 7.32, 32.52], [-8.5, 5.47, 32.4], [-5.03, 5.45, 32.42], [-4.29, 3.68, 32.02], [-6.8, 4.7, 31.83], [-0.84, 7.15, 31.43], [-3.23, 8.26, 31.07], [-4.5, 10.75, 30.59], [2.54, 5.82, 30.36], [-2.76, 9.98, 30.11], [-3.93, 4.0, 30.08], [1.37, 8.15, 29.94], [-0.98, 9.34, 29.58], [-4.0, 7.5, 29.39], [-0.45, 7.49, 29.42], [-6.94, 5.67, 29.16], [-2.25, 6.74, 28.92], [-3.54, 9.21, 28.44], [-5.83, 10.31, 28.16], [2.41, 6.78, 27.66], [-0.08, 7.85, 27.44], [-3.0, 6.01, 27.21], [0.59, 6.02, 27.19], [-6.03, 4.14, 27.03], [-8.36, 5.38, 26.7], [-4.22, 3.53, 26.48], [-3.1, 9.5, 26.55], [-2.4, 7.7, 26.22], [-4.89, 8.69, 25.96], [3.39, 5.22, 25.52], [1.11, 6.36, 25.25], [-0.23, 8.85, 24.77], [-2.79, 9.92, 24.64], [-3.23, 2.07, 24.28], [-2.07, 8.08, 24.28], [-1.47, 6.23, 24.02], [-3.83, 7.36, 23.6], [-6.9, 5.33, 23.36], [3.94, 5.51, 23.47], [-5.04, 9.71, 23.38], [-5.05, 4.76, 23.11], [0.72, 7.31, 22.69], [-1.96, 9.06, 22.57], [0.48, 2.63, 33.22], [-2.01, 3.74, 33.01], [-7.2, 8.14, 33.06], [-1.38, 1.91, 33.2], [3.98, 6.16, 32.63], [-5.53, 7.32, 32.52], [-1.35, 5.47, 32.4], [2.12, 5.45, 32.42], [2.86, 3.68, 32.02], [0.34, 4.7, 31.83], [-7.98, 7.15, 31.43], [-0.85, 2.24, 31.07], [-2.11, 4.73, 30.59], [-4.61, 5.82, 30.36], [-0.38, 3.96, 30.11], [-6.31, 10.02, 30.08], [-5.78, 8.15, 29.94], [1.4, 3.32, 29.58], [-1.62, 1.48, 29.39], [-7.59, 7.49, 29.42], [0.2, 5.67, 29.16], [0.13, 0.72, 28.92], [-1.16, 3.19, 28.44], [-3.45, 4.28, 28.16], [-4.74, 6.76, 27.67], [-7.22, 7.84, 27.43], [4.14, 6.01, 27.19], [-6.54, 6.02, 27.18], [1.14, 4.15, 27.0], [-1.21, 5.38, 26.63], [-6.6, 9.52, 26.44], [-0.67, 3.51, 26.47], [0.01, 1.68, 26.2], [-2.49, 2.78, 25.99], [-3.75, 5.25, 25.52], [-6.08, 6.23, 25.19], [-7.35, 8.79, 24.7], [-0.31, 3.91, 24.47], [-5.63, 7.95, 24.21], [0.34, 2.03, 24.25], [-8.59, 6.18, 24.04], [-1.46, 1.31, 23.76], [0.32, 5.58, 23.5], [-3.22, 5.52, 23.49], [-2.58, 3.72, 23.29], [2.08, 4.89, 23.07], [-6.49, 7.13, 22.59], [1.0, 2.37, 22.44]], "largest_force_eV_per_A": 0.055}, "notes_on_the_results": {"warnings": ["The joined cell has rearranged, moving an atom of Sn in Ag₃Sn by 1.8 Å, and another search could end elsewhere."]}, "run_times": ["structure search with the learned potential PET-MAD and D3 (168 atoms): 451 s on 16 vCPUs (AMD EPYC).", "r²SCAN+rVV10 relaxation of a slab in our DFT code, 7 runs (72 to 168 atoms): 68 to 2,849 s each on 16 vCPUs (AMD EPYC, Intel Xeon).", "r²SCAN+rVV10 single point of a slab in our DFT code, 3 runs (168 atoms): 393 to 466 s each on 60 vCPUs (Intel Xeon).", "r²SCAN+rVV10 single point of a slab in our DFT code, 4 runs (72 to 96 atoms): 101 to 216 s each on 16 vCPUs (AMD EPYC, Intel Xeon)."]}